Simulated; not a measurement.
{"formula": "BaFe2(SeO3)4", "space_group": "P2/c", "property": "magnetic ground state among collinear orders", "method": {"name": "r²SCAN+U (U = 2.5 eV on Fe)", "program": "dft", "known_error": "On oxides and halides with a U in our tests, it told rightly whether a magnet has a net moment or is an antiferromagnet in 158 of 184, missed measured ordered moments by 0.3 μB on average, and gave an order to 10 of 11 that really have none. Its competing phases and elements may have used one too. Put on one zero, their energies agreed within 0.13 meV per atom in nine of ten, but about one magnetic run in fifty ended in another state."}, "notes": ["The moments are spins alone, and a site's is that within a sphere whose radius is about 0.4 of its atom's shortest bond.", "A label such as Fe1 counts that element's sites, in the structure's order.", "In our tests on oxides, the gap in r²SCAN with a U missed measured ones by 0.5 eV on average, and was about as often too wide as too narrow."], "caution": "Some of these results are doubtful; see the notes after them.", "structure": {"cell": {"a": 10.147, "b": 5.262, "c": 13.892, "beta": 130.37}, "sites": [["Ba", "2e", 0, 0.4333, 0.25], ["Fe", "2a", 0, 0, 0], ["Fe", "2b", 0.5, 0.5, 0], ["Se", "4g", 0.2529, 0.4946, 0.095], ["Se", "4g", 0.342, 0.0075, 0.8179], ["O", "4g", 0.0907, 0.3124, 0.9689], ["O", "4g", 0.1382, 0.0784, 0.1852], ["O", "4g", 0.1857, 0.2112, 0.5281], ["O", "4g", 0.2962, 0.2881, 0.852], ["O", "4g", 0.3501, 0.1938, 0.4178], ["O", "4g", 0.4214, 0.4481, 0.099]], "relaxed_in": "r²SCAN+U (U = 2.5 eV on Fe)", "starting_structure": "a measured one from the Crystallography Open Database"}, "values": {"magnetic_order": "antiferromagnetic", "kind_of_order_is_decided_in_this_method": true, "net_moment_μB_per_formula_unit": 0.0, "site_moments_μB": {"Fe1": [4.02, -4.02], "Fe2": [4.01, -4.01], "O1": [0.08, -0.08], "O2": [0.08, -0.08], "O3": [0.07, -0.07], "O4": [0.06, -0.06], "O5": [0.07, -0.07], "O6": [0.07, -0.07]}, "list_of_orders": [{"order": "the ground state's order (spins opposed in all of the Fe1–Fe1 pairs at 5.26 Å, half of the Fe1–Fe2 pairs at 5.71 Å, none of the Fe1–Fe1 pairs at 6.95 Å and all of the Fe2–Fe2 pairs at 6.95 Å)", "energy_meV_per_magnetic_atom": -13.3}, {"order": "spins opposed in all of the Fe1–Fe1 pairs at 5.26 Å, half of the Fe1–Fe2 pairs at 5.71 Å, half of the Fe1–Fe1 pairs at 6.95 Å and half of the Fe2–Fe2 pairs at 6.95 Å", "energy_meV_per_magnetic_atom": -12.4}, {"order": "spins opposed in none of the Fe1–Fe1 pairs at 5.26 Å, all of the Fe1–Fe2 pairs at 5.71 Å, none of the Fe1–Fe1 pairs at 6.95 Å and none of the Fe2–Fe2 pairs at 6.95 Å", "energy_meV_per_magnetic_atom": -11.7}, {"order": "parallel spins", "energy_meV_per_magnetic_atom": 0}]}, "ground_state": {"method": "r²SCAN+U", "program": "dft", "energy_above_hull_meV_per_atom": 0}, "notes_on_the_results": {"notes": ["By their coarse meshes of k-points, the list's energies can be several meV off.", "Spins are opposed in all of the Fe1–Fe1 pairs at 5.26 Å and in all of the Fe2–Fe2 pairs at 5.26 Å.", "This is the lowest state found from 25 collinear starts. The list's distances and energies, per Fe, are from rougher runs with fewer k-points, on the structure relaxed from parallel spins. With the full k-points, and relaxed only where that promised a gain, this state lies 13.3 meV per Fe below parallel spins. Relaxing this order promised next to no gain, so its structure is the one to which the parallel start relaxed. The list leaves out further states, from −11.5 up."]}}